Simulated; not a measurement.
{"formula": "CeReH9", "space_group": "P6_3/mmc", "property": "optical response and colour of a metal", "method": {"name": "r²SCAN", "program": "dft", "known_error": "In our tests on 21 metals, its reflectance near 633 nm missed the measured one by 4 percentage points in the median, but by 19 to 28 in copper, TiN and AuAl₂, and in an earlier test by 38 in VN."}, "notes": ["The spectrum is that of independent particles, without local fields or spin–orbit coupling. The free electrons' damping isn't calculated, but taken as 0.1 eV. The transitions between bands are smeared by 0.1 eV, and their lifetimes, which would smooth peaks and dips, are left out.", "A reflectance is a flat surface's at normal incidence, and the colour is that of its mirror reflection in daylight. They and ε are means over polarisations. The film is free-standing and has that mean ε, and the sunlight is AM1.5G. The sphere is far smaller than the wavelength, and a value for a range is a mean over photon energy. The dip is the lowest clear local minimum from 390 to 750 nm, and its place is only rough.", "These are the figures of the magnetic order that is given, and can change much with that order. The plasma energy and colour can be far off if the moments are false. Correlation, which makes the electrons of a narrow f band heavier, is left out, so the real plasma energies are probably lower. r²SCAN misplaces the f levels of Ce, so the transitions from or to them are unreliable.", "The remaining notes are on the crystal's structure and ground state.", "r²SCAN leaves the 4f electron of trivalent Ce at the Fermi level, which can make an insulator a metal. A partly filled 4f shell has several states in r²SCAN, and a calculation can end in one that is up to 0.1 eV per atom above the lowest.", "r²SCAN can give a metal moments that are too large, or that the real one lacks, and can choose the wrong order."], "caution": "Some of these results are doubtful; see the notes after them.", "structure": {"cell": {"a": 4.938, "c": 8.862}, "sites": [["Ce", "2a", 0, 0, 0], ["Re", "2c", "1/3", "2/3", 0.25], ["H", "6h", 0.1353, 0.2706, 0.25], ["H", "12k", 0.4751, 0.9502, 0.1141]], "relaxed_in": "r²SCAN", "starting_structure": "a guess, made by putting other elements into another crystal's structure, and relaxing or resizing it with learned potentials"}, "values": {"unscreened_plasma_energy_of_free_electrons_eV": null, "polarisation_of_plasmon_and_onset": "none, as they are those of the mean ε", "lowest_plasmon_eV": null, "interband_onset_eV": null, "reflectance_percent": {"450 nm": 12, "550 nm": 12, "633 nm": 11, "650 nm": 11}, "permittivity_at_633_nm": {"ε1": 3.4, "ε2": 1.4}, "dip_in_reflectance": {"wavelength_nm": 520, "reflectance_percent": 11}, "interband_ε2": {"0.5 eV": 5.8, "0.75 eV": 12, "1 eV": 5.3, "1.25 eV": 5.3, "1.5 eV": 3.6, "2 eV": 1.3, "3 eV": 0.22, "5 eV": 4.4}, "colour_CIELAB": {"L*": 41, "a*": 1, "b*": -2, "C*": 3}, "sunlight_absorbed_by_an_opaque_piece_percent": 79, "daylight_through_a_10_nm_film_percent": 86, "width_of_hyperbolic_range_eV": 0.0, "absorption_of_a_small_sphere_in_water_um2_per_um3": {"400 to 700 nm": 4.1, "700 to 1350 nm": 10}, "mean_interband_ε2_from_800_to_2500_nm": 7.3}, "ground_state": {"method": "r²SCAN", "program": "dft", "energy_above_hull_meV_per_atom": 0, "magnetic_order": "ferromagnetic"}, "notes_on_the_results": {"notes": ["In this method it is a semimetal, whose few free carriers depend on how the Fermi level is smeared. Their plasma energy comes out about 0.6 eV (0.5 across c and 0.7 along c), which is too rough to count as a value, and the plasmon gets none either.", "Up to 8 eV, the mean ε₂ of the transitions between bands has local peaks of 12 at 0.8 eV and 8.7 at 5.6 eV. It is already over 1 at 0.3 eV, the lowest energy that is looked at, so no onset is given. But it falls under 1 higher up. Counting only energies below 5 eV, it stays there longest from 2.35 eV, and that stretch ends at 3.74 eV.", "At 633 nm, depending on the polarisation, it reflects 12% across c and 10% along c, a contrast of 3 points by the unrounded values.", "Between 0.5 and 5 eV, a small sphere of it in water absorbs with its most prominent peak at 1.54 eV, where its cross-section for each volume is 14 μm² per μm³ and ε is −0.08 + 3.3i for the polarisation that absorbs most. The sphere's plasmon needs ε₁ near −3.5 and a small ε₂.", "From 0.83 eV to 1.56 eV, ε₁ is negative for one polarisation and positive for another. But to count as hyperbolic it has to be larger in size than ε₂ in both, and no such range is 0.05 eV wide. Within that stretch it comes nearest at 1.00 eV, where ε is 7.4 + 2.6i across c and −8.8 + 11i along c."]}, "run_times": {"this_property": ["r²SCAN single point with independent-particle optics (22 atoms, 600 k-points, 101 empty bands, k·p interpolation between the k-points, spin-polarised): 17 min on 16 vCPUs (Intel Xeon)."]}}